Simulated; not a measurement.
{"formula": "NiPtTeO6", "space_group": "P4_2nm", "property": "refractive index and optical absorption", "method": {"name": "r²SCAN+U by independent particles, moved to HSE06's gap, without excitons, local fields, phonons or spin–orbit coupling", "program": "dft", "known_error": "We have no test on magnets, and in our tests on 54 other crystals with direct gaps over 1.2 eV, it missed the refractive index measured below the gap by 3% on average."}, "notes": ["The onsets share the error of HSE06's gap. In our tests on 44 magnetic insulators of 3d metals, HSE06 missed the measured gap, mostly an edge of absorption, by 0.7 eV on average, and was usually too wide.", "The remaining notes are on the crystal's structure and ground state.", "In our tests on oxides of divalent Mn or Ni, the gap in r²SCAN with a U was mostly too narrow, by up to 1.8 eV.", "r²SCAN+U can choose the wrong magnetic order, or give one to a crystal that really has none."], "caution": "Some of these results are doubtful; see the notes after them.", "structure": {"cell": {"a": 4.589, "c": 9.258}, "sites": [["Ni", "2a", 0, 0, 0], ["Pt", "2a", 0, 0, 0.3331], ["Te", "2a", 0, 0, 0.6684], ["O", "4c", 0.1898, 0.1898, 0.5045], ["O", "4c", 0.192, 0.192, 0.8293], ["O", "4c", 0.1992, 0.1992, 0.1665]], "relaxed_in": "r²SCAN+U (U = 2.4 eV on Ni)", "starting_structure": "a calculated one from the Alexandria database"}, "values": {"refractive_index_at_long_wavelengths": 2.37, "electronic_permittivity": 5.62, "refractive_index_at_589_nm": 2.5, "refractive_index_at_589_nm_by_polarisation": {"across c": 2.42, "along c": 2.65}, "birefringence_at_long_wavelengths": 0.206, "birefringence_at_589_nm": 0.23, "abbe_number": null, "onset_of_direct_absorption_at_1_per_μm_eV": 2.93, "onset_above_band_gap_eV": 0.74, "onset_of_direct_absorption_at_10_per_μm_eV": 3.45, "direct_absorption_at_589_nm_per_μm": 0, "efficiency_of_an_ideal_solar_cell_0.5_μm_thick_by_direct_absorption_percent": 5.0}, "ground_state": {"method": "r²SCAN+U", "program": "dft", "energy_above_hull_meV_per_atom": 0, "magnetic_order": "antiferromagnetic"}, "notes_on_the_results": {"notes": ["Every transition is moved up by 1.20 eV, which makes the least direct gap 2.22 eV, as in HSE06. The band gap in HSE06 is 2.19 eV, and without phonons nothing is absorbed between the two.", "The transition across r²SCAN+U's least direct gap is forbidden or nearly so: its Kane energy 2|p|²/m is under 0.01 eV. The first transition at that point whose mean Kane energy is 1 eV or more lies 2.29 eV higher.", "Direct absorption that is under 1 per μm, but can still matter in a thick piece, begins at the least direct gap of 2.22 eV.", "Some polarisation reaches 1 per μm at 2.88 eV, and at 3.02 eV all of them do, a spread of 0.14 eV. By axis, it is first reached at 2.89 eV across c and 2.99 eV along c.", "Up to 9 eV, the mean ε₂, smoothed by 0.1 eV, has peaks of 5.1 at 4.4 eV and 5.7 at 7.0 eV.", "The mean index rises by 0.1220 from 656 to 486 nm, for an Abbe number of 12.3, which doesn't count, since the crystal absorbs at or near those wavelengths.", "Sunlight (AM1.5G) offers 10.8 mA/cm² above the band gap of 2.19 eV, of which a film 500 nm thick on a mirror, with no reflection at its front, absorbs 2.9. With only the radiative loss of a perfect absorber with that gap, a film's efficiency would be 5.0%. That is as uncertain as the absorption near the edge.", "The shift exceeds the gap that it corrects, so the strength of the absorption near the edge is uncertain. Where that absorption is strong, the index is uncertain too, even at long wavelengths. In a magnet one shift for all transitions is crude, and those within an ion's own shell, which colour many such crystals, are missing. If p, d or f levels of Pt and Te form a band edge, spin–orbit coupling mixes them, which can brighten a weak or forbidden transition, though not one that parity forbids, and can shrink the spread between polarisations.", "The order of its spins splits polarisations that the given structure makes alike, so the spread of the onsets is unsure, and the birefringence may owe something to that order."]}, "run_times": {"this_property": ["HSE06 single point with band energies (36 atoms, 45 k-points, bands at 8 k-points, spin-polarised): 2.0 min on 32 vCPUs (AMD EPYC).", "r²SCAN+U single point with independent-particle optics (36 atoms, 96 k-points, 308 bands, k·p interpolation between the k-points, spin-polarised): 4.3 min on 16 vCPUs (AMD EPYC).", "r²SCAN+U single point with independent-particle optics (36 atoms, 96 k-points, 1 k-point for the optics, 84 empty bands, spin-polarised): 2.6 min on 16 vCPUs (AMD EPYC).", "Together these used 2.9 vCPU-hours."]}}